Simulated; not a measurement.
{"conductor": "MoP (WC type)", "space_group": "P-6m2 (187)", "shape": "a free-standing wire along [2-1-10]", "atoms_in_the_bare_cut's_repeat": "Mo22P22", "nominal_diameter_nm_at_r²SCAN's_lattice": 1.58, "series": ["The wires of MoP (WC type) along [2-1-10]"], "about": "The ballistic conductance counts the channels that are open along the current, with the atoms at rest. It's the most that this perfect periodic structure could pass, with ideal contacts, and isn't a resistivity: a real line conducts far less once it's longer than a mean free path, and roughness can scatter its surface's states most.", "method": "Plane-wave PAW DFT in VASP, in r²SCAN, PBEsol, RPBE and PBEsol+SOC, at 450 eV, with the datasets P and Mo_pv, about 11 Å of vacuum and no dipole correction. The structure is r²SCAN's, and in PBEsol and RPBE it's scaled evenly to that method's own bulk volume, without being relaxed again. PBEsol+SOC adds spin–orbit coupling to PBEsol's converged potential, without further self-consistency. The self-consistent run, which gives the work function, has a Gaussian smearing of 0.06 eV, and k-points that span 60 Å or more. In its fixed potential we took the bands and their slopes at 60 k-points in r²SCAN, on a mesh that is 3 times as fine near the Fermi level. Our own script then continued each level linearly across its cell of that mesh, found the chemical potential at 300 K, and averaged the number of open channels over the electrons' energies. The bulk's values are calculated likewise, along the same direction. The nominal diameter and cross-section are those of a cylinder that holds the conductor's atoms at the bulk's mean volume for an atom. The excess energy is at 0 K, over as much of the bulk crystal as its atoms make. 1 fΩ m² is 10⁻¹⁵ Ω m², and one quantum is 77.5 µS.", "structure_found_by": "Of the round cuts of about this diameter through the crystal, we took the one that breaks the fewest bonds for its girth and keeps near the formula, by a count of bonds and not by DFT. It keeps r²SCAN's bulk lattice along its axis, in the shortest repeat. PBEsol relaxed all its atoms, both as cut and from a shaken start with no symmetry. The shaken one ended no lower, to within 12 meV, so r²SCAN then relaxed the other. Longer repeats and other packings weren't searched, so it needn't be the lowest form, and a real wire might reconstruct or break up. r²SCAN's relaxation has 0.1 eV of smearing, and k-points that span 40 Å or more. With those it also tried a start with parallel moments and one with mixed signs. The cell is 0.057 eV lower with moments, so it was relaxed again with them, and the other methods start from those. Each method's final run also started from larger moments, whose state is taken, with no further relaxation, if it's over 3 meV lower. Another magnetic order may be lower still.", "tests": "Our sums gave free electrons' exact conductance within 1% in one, two and three dimensions, but they can miscount at a node or a small gap, usually upwards, unless the mesh there is very fine. Several metals' bulk conductances are within about 1% of those that a second code, our DFT code, gave by another method, and CoSi's and CuAl2's within 3%. A finer mesh moved most tested bulks' by at most about 1%. In six wires, of Cu, Ru, Mo, NiAl, CoSi and NbAs, a cutoff of 600 eV, 5 Å more vacuum or denser k-points in the self-consistent run moved r²SCAN's conductance by at most 1.3%, its excess energy by 0.2% and its work function by 0.09 eV (2%). Two other settings matter more. ", "lab_check": "The conductance hasn't been checked against measurements. The work functions missed our check, on 24 clean faces of ten elements, in films of 1.5 nm or more, against Derry, Kern and Worth's recommended values (as arXiv:1902.07811 quotes them). On average r²SCAN's were 0.28 eV (5.9%) off, PBEsol's 0.20 eV (4.2%) and RPBE's 0.41 eV (8.7%), mostly too low, where our mark was 5%. Their changes between faces were 38 to 43% off, against a mark of 35%, though about 89% had the right sign.", "doubts": ["Some of these results are doubtful; see the notes after them."], "results": {"r²SCAN": {"ballistic_conductance_along": {"[2-1-10]": {"in_quanta_of_2e2_over_h": 11.2, "per_area_of_the_cross_section_per_fOhm_m2": 0.442, "the_bulk's_per_fOhm_m2": 0.6, "over_the_bulk's": 0.738, "quanta_with_the_chemical_potential_shifted_by_eV": {"-0.2": 9.79, "-0.1": 10.9, "+0.1": 11.5, "+0.2": 10.5}, "percent_in_the_up_spin": 54, "conductivity_over_the_bulk's_if_all_states_had_one_lifetime": 0.364}}, "density_of_states_at_the_chemical_potential_per_eV_and_atom_of_the_conductor": 0.559, "the_bulk's_density_of_states": 0.369, "work_function_eV": 4.53, "excess_energy_eV_per_atom": 0.566, "excess_energy_per_nominal_surface_J_m2": 2.49, "moments_in_the_atoms'_spheres_muB": {"least": -0.59, "most": 0.82, "sum": 0.93}}, "PBEsol": {"lengths_scaled_by": 0.993, "ballistic_conductance_along": {"[2-1-10]": {"in_quanta_of_2e2_over_h": 10.8, "per_area_of_the_cross_section_per_fOhm_m2": 0.432, "the_bulk's_per_fOhm_m2": 0.628, "over_the_bulk's": 0.688, "quanta_with_the_chemical_potential_shifted_by_eV": {"-0.2": 9.64, "-0.1": 9.65, "+0.1": 12.3, "+0.2": 10.3}, "conductivity_over_the_bulk's_if_all_states_had_one_lifetime": 0.318}}, "density_of_states_at_the_chemical_potential_per_eV_and_atom_of_the_conductor": 0.62, "the_bulk's_density_of_states": 0.384, "work_function_eV": 4.55, "excess_energy_eV_per_atom": 0.599, "excess_energy_per_nominal_surface_J_m2": 2.67, "moments_in_the_atoms'_spheres_muB": "none"}, "RPBE": {"lengths_scaled_by": 1.0061, "ballistic_conductance_along": {"[2-1-10]": {"in_quanta_of_2e2_over_h": 10.8, "per_area_of_the_cross_section_per_fOhm_m2": 0.423, "the_bulk's_per_fOhm_m2": 0.604, "over_the_bulk's": 0.699, "quanta_with_the_chemical_potential_shifted_by_eV": {"-0.2": 9.65, "-0.1": 9.88, "+0.1": 11.4, "+0.2": 10.2}, "percent_in_the_up_spin": 53, "conductivity_over_the_bulk's_if_all_states_had_one_lifetime": 0.327}}, "density_of_states_at_the_chemical_potential_per_eV_and_atom_of_the_conductor": 0.653, "the_bulk's_density_of_states": 0.408, "work_function_eV": 4.36, "excess_energy_eV_per_atom": 0.487, "excess_energy_per_nominal_surface_J_m2": 2.11, "moments_in_the_atoms'_spheres_muB": {"least": -0.29, "most": 0.4, "sum": 0.23}}, "PBEsol+SOC": {"lengths_scaled_by": 0.993, "ballistic_conductance_along": {"[2-1-10]": {"in_quanta_of_2e2_over_h": 10.6, "per_area_of_the_cross_section_per_fOhm_m2": 0.426, "the_bulk's_per_fOhm_m2": 0.627, "over_the_bulk's": 0.678, "quanta_with_the_chemical_potential_shifted_by_eV": {"-0.2": 9.62, "-0.1": 9.58, "+0.1": 11.9, "+0.2": 10.3}, "conductivity_over_the_bulk's_if_all_states_had_one_lifetime": 0.309}}, "density_of_states_at_the_chemical_potential_per_eV_and_atom_of_the_conductor": 0.624, "the_bulk's_density_of_states": 0.385}}, "agreement_on_the_conductance_per_area": {"[2-1-10]": {"range_across_methods_as_percent_of_their_mean": 5, "it_is": "below the bulk's in every method"}}, "inside_the_wire": {"about": "In r²SCAN. The shares of the conductance along [2-1-10] weigh each state by its projections on the atoms' spheres, which favour d orbitals.", "a_bond_joins_atoms_of_the_ideal_cut_within_A": 2.94, "percent_of_the_bulk's_bonds_lost": 15, "mean_change_in_a_bond's_length_percent": -0.7, "widest_distance_across_between_nuclei_A": 15.5, "percent_of_atoms_that_lost_a_bond": 41, "percent_of_the_conductance_on_those": 48}, "structure_in_r²SCAN": {"repeat_A": [[3.2359, 0.0, 0.0]], "currents'_directions": {"[2-1-10]": [1.0, 0.0, 0.0]}, "atoms_A": [["P", 1.618, 7.495, 12.012], ["Mo", 0.0, 5.92, 11.08], ["Mo", 0.0, 9.08, 11.092], ["P", 1.618, 4.335, 12.006], ["Mo", 1.618, 5.903, 13.875], ["P", 0.0, 7.497, 9.187], ["Mo", 1.618, 9.056, 13.891], ["P", 0.0, 4.333, 9.191], ["Mo", 1.618, 5.897, 8.226], ["P", 0.0, 7.463, 14.839], ["Mo", 0.0, 2.768, 11.078], ["P", 1.618, 10.654, 12.025], ["Mo", 1.618, 9.086, 8.239], ["P", 0.0, 4.301, 14.749], ["Mo", 1.618, 2.723, 13.833], ["P", 0.0, 10.653, 9.251], ["Mo", 1.618, 2.684, 8.299], ["P", 0.0, 10.62, 14.78], ["Mo", 0.0, 5.85, 16.618], ["P", 1.618, 7.511, 6.313], ["Mo", 0.0, 12.302, 11.118], ["P", 1.618, 1.168, 11.981], ["Mo", 0.0, 9.02, 16.649], ["P", 1.618, 4.215, 6.333], ["Mo", 1.618, 12.261, 13.893], ["P", 0.0, 1.09, 9.265], ["P", 1.618, 7.44, 17.648], ["Mo", 0.0, 5.859, 5.739], ["Mo", 1.618, 12.218, 8.419], ["P", 0.0, 0.953, 14.826], ["Mo", 0.0, 2.728, 16.443], ["P", 1.618, 10.808, 6.422], ["Mo", 0.0, 9.139, 5.74], ["P", 1.618, 4.084, 17.444], ["Mo", 0.0, -0.316, 11.149], ["P", 1.618, 13.896, 12.069], ["Mo", 0.0, 2.533, 5.885], ["P", 1.618, 10.712, 17.548], ["Mo", 1.618, -0.365, 13.651], ["P", 0.0, 13.792, 9.194], ["Mo", 0.0, 12.114, 16.532], ["P", 1.618, 0.837, 6.57], ["Mo", 1.618, -0.417, 8.675], ["P", 0.0, 13.801, 14.926]], "their_moments_muB": [0.0, -0.04, 0.0, 0.0, -0.03, 0.0, 0.0, 0.0, -0.07, 0.0, -0.06, 0.0, 0.02, 0.0, -0.05, 0.0, 0.04, 0.0, -0.01, 0.0, 0.02, 0.01, 0.0, 0.0, 0.0, -0.02, 0.0, -0.58, -0.01, 0.01, -0.04, -0.03, 0.82, 0.0, -0.08, 0.0, 0.74, 0.0, -0.18, -0.01, 0.01, -0.03, 0.44, 0.0]}, "notes_on_the_results": {"doubts": ["It has moments in r²SCAN, unlike the bulk in these runs. r²SCAN tends to overestimate a metal's moments, so they may be too large or spurious.", "The methods differ by over half on the largest moment, which is part of their spread."]}, "run_times": ["r²SCAN relaxation of a bulk crystal, in VASP, 2 runs (2 atoms): 23 to 80 s each on 16 vCPUs (AMD EPYC).", "r²SCAN bands of a bulk crystal, in VASP (2 atoms): 307 s on 16 vCPUs (AMD EPYC).", "PBEsol relaxation of a bulk crystal, in VASP, 2 runs (2 atoms): 12 to 25 s each on 16 vCPUs (AMD EPYC).", "PBEsol bands of a bulk crystal, in VASP (2 atoms): 85 s on 16 vCPUs (Intel Xeon).", "RPBE relaxation of a bulk crystal, in VASP, 2 runs (2 atoms): 9 to 28 s each on 16 vCPUs (AMD EPYC).", "RPBE bands of a bulk crystal, in VASP (2 atoms): 112 s on 16 vCPUs (AMD EPYC).", "PBEsol bands with spin–orbit coupling of a bulk crystal, in VASP (2 atoms): 344 s on 16 vCPUs (AMD EPYC).", "PBEsol relaxation of a wire, in VASP, 2 runs (44 atoms): 3,139 to 3,145 s each on 32 vCPUs (AMD EPYC).", "r²SCAN relaxation of a wire, in VASP, 2 runs (44 atoms): 3,064 to 3,082 s each on 32 vCPUs (AMD EPYC).", "r²SCAN single point of a wire, in VASP, 3 runs (44 atoms): 3,153 to 6,902 s each on 32 vCPUs (AMD EPYC, Intel Xeon).", "r²SCAN relaxation of a wire, in VASP, which ended unfinished (44 atoms): 11,140 s on 32 vCPUs (Intel Xeon).", "r²SCAN bands of a wire, in VASP (44 atoms): 10,267 s on 32 vCPUs (AMD EPYC).", "r²SCAN single point of a bulk crystal, in VASP (2 atoms): 185 s on 16 vCPUs (AMD EPYC).", "PBEsol bands of a wire, in VASP (44 atoms): 7,513 s on 32 vCPUs (AMD EPYC).", "PBEsol single point of a wire, in VASP (44 atoms): 1,772 s on 32 vCPUs (AMD EPYC).", "PBEsol single point of a bulk crystal, in VASP (2 atoms): 50 s on 16 vCPUs (AMD EPYC).", "RPBE bands of a wire, in VASP (44 atoms): 7,623 s on 32 vCPUs (AMD EPYC).", "RPBE single point of a wire, in VASP (44 atoms): 2,814 s on 32 vCPUs (Intel Xeon).", "RPBE single point of a bulk crystal, in VASP (2 atoms): 75 s on 16 vCPUs (AMD EPYC).", "PBEsol bands with spin–orbit coupling of a wire, in VASP (44 atoms): 16,401 s on 32 vCPUs (AMD EPYC)."]}